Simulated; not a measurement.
{"formula": "Zr4FeRh", "space_group": "P4/mcc", "property": "Bader charges", "method": {"name": "r²SCAN, with Bader's analysis of the density", "program": "our DFT code", "known_error": "In our tests on over 100 crystals, our DFT code's and VASP's mean charges of an element differed by 0.01 e in the median, and by about 0.3 e at most, in perchlorates, where our DFT code's match a calculation with all the electrons."}, "notes": ["A Bader charge is not an oxidation state: in a salt it's usually smaller, and in an alloy it also counts how the atoms share the space.", "Our own script averages the atoms' charges, and gives any maximum of the density on a bond between two like atoms of a non-metal or metalloid to those atoms.", "Electrons between the atoms, as in an electride, count as an atom's unless the density has a maximum there.", "The remaining notes are on the crystal's structure and ground state.", "r²SCAN puts the magnetic metals Cr, Fe and Co too low in energy beside many of their compounds, so one that has been made can seem unstable, most of all where that element is among its competing phases.", "r²SCAN can give a metal moments that are too large, or that the real one lacks, and can choose the wrong order."], "values": {"mean_charges_e": {"Zr": 0.95, "Fe": -1.87, "Rh": -1.94}, "mean_basin_volumes_Å3": {"Zr": 18.1, "Fe": 20.8, "Rh": 23.8}}, "structure": {"cell": {"a": 6.388, "c": 5.731}, "sites": [["Zr", "8m", 0.1687, 0.3189, 0], ["Fe", "2a", 0, 0, 0.25], ["Rh", "2c", 0.5, 0.5, 0.25]], "relaxed_in": "r²SCAN", "starting_structure": "a calculated one from the Alexandria database"}, "ground_state": {"method": "r²SCAN", "program": "our DFT code", "energy_above_hull_meV_per_atom": 53, "magnetic_order": "antiferromagnetic"}, "run_times": {"this_property": ["Our DFT code, r²SCAN single point with Bader charges (24 atoms, 192 k-points, spin-polarised): 1.9 min on 16 vCPUs (AMD EPYC)."]}}